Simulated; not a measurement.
{"material": "Nb₃In on AlN(000-1)", "family": "contacts to nitride semiconductors", "design": {"semiconductor": "AlN", "face": "(000-1)", "contact": "Nb3In"}, "name": "Nb₃In on AlN(000-1)", "semiconductor": "AlN", "semiconductor_face": "(000-1)", "contact": "Nb3In", "contact_structure": "relaxed from COD 1538629", "contact_space_group": "Pm-3n", "spin": "none, so any magnetic order is left out", "terminating_element": null, "segregated_element": null, "method": "Periodic cells of alternating semiconductor and contact, each with two interfaces and its own orientation of the contact, which takes the strain. The learned potential PET-MAD chose each cell's endings and arrangement. Our DFT code then relaxed all but the semiconductor's middle in r²SCAN (PAW, 480 eV). A barrier joins r²SCAN's Fermi level to the bulk's HSE06 band edges through the electrostatic potential in that middle, with spin–orbit coupling in the valence edge. It is the named face's, and the interface energy is the mean of that face's and the opposite one's. The interface energy is against the bulk semiconductor and the strained contact, whose strain energy is the learned potential's, at the chemical potentials given, which are in the middle of any range that is left free, and against the pure element for any added atoms. That with no reservoir has each cell at the potentials that favour it least, of those that the two crystals allow. A relaxation has settled once its forces are under 0.12 eV/Å and the next step promises under 0.03 eV, or once they are under 0.35 eV/Å and two steps have gained under 0.03 eV.", "check_against_measurements": {"summary": "This method failed its comparison with measurements on such contacts. Against published electron barriers of 13 contacts on GaN and AlN, it was 1.16 eV off (root mean square), though studies of n-type and p-type layers differ by more than that among themselves. Within one study, the difference between two contacts was 1.00 eV off, which is worse than the 0.42 eV of predicting none. AlGaN₂, BN, most compounds and interface energies are unchecked. That comparison came before the search was made to favour stoichiometric faces, and a rerun of most of its cases was still worse than predicting none. The calculated gaps of GaN and AlN are 3.15 and 5.61 eV, against a measured 3.43 (Liu et al., MRS Proceedings) and 6.02 (Physical Review B 82, 075208, 2010). So these values are this method's, and aren't known to be a real contact's.", "properties": {}}, "notes": ["with one cell, the barrier is that of the arrangement found, and another search could give a different one", "on this polar face the barrier is rough, as the potential's slope in the semiconductor's middle is followed in a straight line to the face", "every interface is clean and at 0 K; the search lets the outer 3 to 4 Å of each crystal mix, which for a reactive metal can take up most or all of the contact, as that may be only 11 Å thick", "the search is short and can miss the lowest arrangement, and the barriers have no image lowering or band bending", "the k-mesh is shifted to leave out the zone's centre, so states at a band's very edge aren't sampled; a negative barrier means that the Fermi level lies in the band, and its size is rough", "VASP supplied the band edges' small steps from the k-mesh to the true extrema, and the spin–orbit shift", "in choosing the cells, any more or less N than a stoichiometric face has was priced at whichever end of the semiconductor's range of chemical potentials favours it least", "the search could add or remove outer atoms, so the element that meets the contact needn't be the one that usually ends this face"], "electron_barrier_eV": 1.89, "hole_barrier_eV": 3.72, "hse06_band_gap_eV": 5.61, "interface_energy_J_per_m2": 1.96, "interface_energy_with_no_reservoir_J_per_m2": 1.97, "values_are": "means over the cells", "cells_without_a_result": 0, "barrier_standard_error_eV": 0.27, "barrier_standard_error_is": "from the 0.27 eV by which such a contact's cells usually scatter", "chemical_potentials_against_the_elements_eV": {"Al": -1.63, "N": -1.63, "Nb": -0.03, "In": -0.1}, "cells": [{"contact_face": "(210)", "contact_strains_percent": [4.7, 1.4], "area_angstrom2": 66.8, "formula": "Al72In12N72Nb35", "electron_barrier_eV": 1.89, "hole_barrier_eV": 3.72, "interface_energy_J_per_m2": 1.96, "rough_electron_barrier_at_the_opposite_face_eV": 2.46, "k_mesh": [6, 2, 1], "largest_force_eV_per_angstrom": 0.062, "relaxation_settled": true, "thickest_mixed_layer_angstrom": 0.0, "contact_atoms": 47, "contact_atoms_over_3.6_angstrom_from_the_semiconductors": 31, "structure_from_the_learned_potential": {"lattice_angstrom": [[4.659, 2.69, 0.0], [-6.212, 10.759, 0.0], [-3.749, 3.987, 36.295]], "species": ["Nb", "In", "Nb", "In", "Nb", "Nb", "Nb", "In", "Nb", "Al", "Al", "Al", "Al", "Al", "Al", "Al", "Al", "N", "N", "N", "N", "N", "N", "N", "N", "Al", "Al", "Al", "Al", "Al", "Al", "Al", "Al", "N", "N", "N", "N", "N", "N", "N", "N", "Al", "Al", "Al", "Al", "Al", "Al", "Al", "Al", "N", "N", "N", "N", "N", "N", "N", "N", "Al", "Al", "Al", "Al", "Al", "Al", "Al", "Al", "N", "N", "N", "N", "N", "N", "N", "N", "Al", "Al", "Al", "Al", "Al", "Al", "Al", "Al", "N", "N", "N", "N", "N", "N", "N", "N", "Al", "Al", "Al", "Al", "Al", "Al", "Al", "Al", "N", "N", "N", "N", "N", "N", "N", "N", "Al", "Al", "Al", "Al", "Al", "Al", "Al", "Al", "N", "N", "N", "N", "N", "N", "N", "N", "Al", "Al", "Al", "Al", "Al", "Al", "Al", "Al", "N", "N", "N", "N", "N", "N", "N", "N", "Al", "Al", "Al", "Al", "Al", "Al", "Al", "Al", "N", "N", "N", "N", "N", "N", "N", "N", "Nb", "Nb", "Nb", "Nb", "Nb", "Nb", "In", "In", "Nb", "Nb", "Nb", "In", "Nb", "Nb", "Nb", "In", "Nb", "Nb", "In", "Nb", "Nb", "Nb", "Nb", "In", "Nb", "Nb", "In", "Nb", "Nb", "Nb", "Nb", "In", "Nb", "Nb", "In", "Nb", "Nb", "Nb"], "cartesian_positions_angstrom": [[-0.62, 5.192, -14.644], [-3.302, 9.386, -13.437], [0.153, 3.383, -12.946], [3.158, 3.523, -12.685], [1.578, 6.202, -12.6], [-1.56, 11.68, -12.502], [-0.185, 8.991, -12.555], [-1.849, 6.568, -12.518], [1.523, 0.986, -12.367], [-4.645, 8.073, -10.312], [-0.004, 5.342, -10.291], [-3.098, 10.712, -10.284], [-1.494, 2.696, -10.292], [1.554, 8.084, -10.245], [1.553, 2.758, -10.21], [4.621, 2.696, -10.212], [-1.566, 8.053, -10.177], [1.566, 6.269, -9.741], [1.555, 0.912, -9.73], [-1.556, 11.647, -9.706], [-0.001, 8.971, -9.688], [-3.12, 8.95, -9.65], [-1.533, 6.247, -9.617], [3.105, 3.62, -9.604], [0.0, 3.595, -9.616], [1.557, 6.272, -7.758], [1.557, 0.901, -7.76], [-1.552, 11.65, -7.756], [-0.001, 8.969, -7.741], [-3.115, 8.962, -7.739], [-1.544, 6.265, -7.718], [3.106, 3.599, -7.709], [-0.003, 3.591, -7.706], [-6.201, 10.755, -7.194], [-3.108, 10.762, -7.196], [1.547, 8.061, -7.189], [-1.553, 8.07, -7.184], [-0.008, 10.756, -7.182], [1.553, 2.682, -7.173], [0.016, 5.384, -7.165], [3.1, 5.392, -7.161], [-4.661, 8.068, -5.263], [-3.106, 10.76, -5.269], [1.551, 8.066, -5.264], [-1.553, 8.071, -5.263], [3.104, 5.384, -5.251], [0.007, 5.382, -5.253], [0.005, -0.003, -5.266], [1.555, 2.685, -5.256], [-1.555, 11.654, -4.694], [1.553, 0.892, -4.691], [0.0, 8.965, -4.692], [-3.108, 8.967, -4.696], [1.553, 6.279, -4.681], [-1.555, 6.276, -4.695], [3.109, 3.585, -4.695], [0.003, 3.586, -4.689], [-1.553, 11.656, -2.781], [1.553, 0.897, -2.781], [0.0, 8.966, -2.781], [-3.106, 8.966, -2.781], [1.553, 6.276, -2.781], [-1.553, 6.276, -2.781], [3.106, 3.586, -2.781], [0.0, 3.586, -2.781], [-4.659, 8.069, -2.193], [-3.106, 10.759, -2.193], [1.553, 8.069, -2.193], [-1.553, 8.069, -2.193], [3.106, 5.38, -2.193], [0.0, 5.38, -2.193], [0.0, 0.0, -2.193], [1.553, 2.69, -2.193], [-4.659, 8.069, -0.294], [-3.106, 10.759, -0.294], [1.553, 8.069, -0.294], [-1.553, 8.069, -0.294], [3.106, 5.38, -0.294], [0.0, 5.38, -0.294], [0.0, 0.0, -0.294], [1.553, 2.69, -0.294], [-1.553, 11.656, 0.294], [1.553, 0.897, 0.294], [0.0, 8.966, 0.294], [-3.106, 8.966, 0.294], [1.553, 6.276, 0.294], [-1.553, 6.276, 0.294], [3.106, 3.586, 0.294], [0.0, 3.586, 0.294], [-1.553, 11.656, 2.193], [1.553, 0.897, 2.193], [0.0, 8.966, 2.193], [-3.106, 8.966, 2.193], [1.553, 6.276, 2.193], [-1.553, 6.276, 2.193], [3.106, 3.586, 2.193], [0.0, 3.586, 2.193], [-4.659, 8.069, 2.781], [-3.106, 10.759, 2.781], [1.553, 8.069, 2.781], [-1.553, 8.069, 2.781], [3.106, 5.38, 2.781], [0.0, 5.38, 2.781], [0.0, 0.0, 2.781], [1.553, 2.69, 2.781], [-4.657, 8.071, 4.665], [-3.108, 10.758, 4.665], [1.556, 8.067, 4.671], [-1.55, 8.07, 4.671], [3.108, 5.381, 4.667], [0.003, 5.378, 4.671], [-0.003, 0.001, 4.67], [1.551, 2.691, 4.672], [-1.556, 11.652, 5.277], [1.552, 0.895, 5.281], [0.004, 8.971, 5.284], [-3.106, 8.966, 5.282], [1.558, 6.272, 5.292], [-1.551, 6.274, 5.284], [3.102, 3.591, 5.285], [-0.003, 3.588, 5.293], [-1.566, 11.648, 7.151], [-4.664, 11.653, 7.16], [3.096, 3.595, 7.165], [-1.547, 6.272, 7.162], [-3.105, 8.97, 7.16], [0.006, 8.98, 7.163], [-0.005, 3.59, 7.177], [1.568, 6.264, 7.174], [4.643, 2.68, 7.758], [-1.54, 8.067, 7.76], [1.545, 2.689, 7.778], [1.549, 8.058, 7.784], [-3.114, 10.753, 7.794], [0.008, 5.392, 7.803], [-4.663, 8.093, 7.795], [-1.539, 2.685, 7.841], [4.629, 2.674, 9.606], [-1.516, 8.067, 9.608], [1.533, 2.671, 9.643], [1.541, 8.016, 9.636], [-3.144, 10.749, 9.676], [0.004, 5.398, 9.672], [-4.671, 8.172, 9.668], [-1.469, 2.664, 9.746], [1.496, 0.872, 10.228], [-1.588, 6.263, 10.282], [-0.002, 9.041, 10.283], [-3.03, 8.937, 10.315], [3.084, 3.529, 10.346], [-1.623, 11.663, 10.363], [0.039, 3.652, 10.352], [1.615, 6.236, 10.392], [-3.154, 7.074, 11.89], [-1.604, 9.831, 12.008], [1.52, 4.258, 12.041], [3.882, 2.28, 12.227], [-1.821, 4.549, 12.251], [1.562, 1.136, 12.322], [-0.132, 7.124, 12.43], [-4.475, 9.14, 13.366], [-0.706, 2.596, 13.811], [-2.487, 11.029, 14.404], [-2.082, 7.66, 14.456], [2.211, 2.873, 14.553], [0.264, 9.075, 14.463], [0.749, 5.41, 14.446], [0.449, 0.466, 15.021], [-1.998, 4.793, 15.412], [-4.5, 9.13, 16.308], [-0.011, 6.726, 16.683], [-1.54, 9.394, 16.77], [2.701, 4.746, 16.748], [0.348, 3.386, 16.745], [-3.066, 12.024, 16.838], [-3.222, 6.934, 17.234], [0.433, 0.581, 17.958], [-2.054, 4.866, 18.483], [2.399, 2.546, 19.037], [0.882, 5.158, 19.056], [-0.984, 11.182, 19.052], [-3.362, 9.858, 19.057], [-0.606, 7.783, 19.082], [-0.811, 2.711, 19.695], [-3.241, 6.974, 20.224], [0.449, 0.734, 20.89], [-1.354, 9.144, 21.362], [-2.809, 11.766, 21.294], [1.424, 6.89, 21.417], [-0.909, 5.506, 21.411], [1.724, 3.592, 21.424]]}, "structure_relaxed_in_r2scan": {"lattice_angstrom": [[4.659, 2.69, 0.0], [-6.212, 10.759, 0.0], [-3.901, 3.892, 36.264]], "species": ["Nb", "In", "Nb", "In", "Nb", "Nb", "Nb", "In", "Nb", "Al", "Al", "Al", "Al", "Al", "Al", "Al", "Al", "N", "N", "N", "N", "N", "N", "N", "N", "Al", "Al", "Al", "Al", "Al", "Al", "Al", "Al", "N", "N", "N", "N", "N", "N", "N", "N", "Al", "Al", "Al", "Al", "Al", "Al", "Al", "Al", "N", "N", "N", "N", "N", "N", "N", "N", "Al", "Al", "Al", "Al", "Al", "Al", "Al", "Al", "N", "N", "N", "N", "N", "N", "N", "N", "Al", "Al", "Al", "Al", "Al", "Al", "Al", "Al", "N", "N", "N", "N", "N", "N", "N", "N", "Al", "Al", "Al", "Al", "Al", "Al", "Al", "Al", "N", "N", "N", "N", "N", "N", "N", "N", "Al", "Al", "Al", "Al", "Al", "Al", "Al", "Al", "N", "N", "N", "N", "N", "N", "N", "N", "Al", "Al", "Al", "Al", "Al", "Al", "Al", "Al", "N", "N", "N", "N", "N", "N", "N", "N", "Al", "Al", "Al", "Al", "Al", "Al", "Al", "Al", "N", "N", "N", "N", "N", "N", "N", "N", "Nb", "Nb", "Nb", "Nb", "Nb", "Nb", "In", "In", "Nb", "Nb", "Nb", "In", "Nb", "Nb", "Nb", "In", "Nb", "Nb", "In", "Nb", "Nb", "Nb", "Nb", "In", "Nb", "Nb", "In", "Nb", "Nb", "Nb", "Nb", "In", "Nb", "Nb", "In", "Nb", "Nb", "Nb"], "cartesian_positions_angstrom": [[-0.426, 5.382, -14.631], [-3.304, 9.465, -13.496], [0.135, 3.505, -12.904], [3.16, 3.583, -12.706], [1.59, 6.24, -12.607], [-1.563, 11.735, -12.589], [-0.2, 8.882, -12.59], [-1.938, 6.572, -12.559], [1.512, 1.038, -12.361], [-4.657, 8.071, -10.363], [-0.012, 5.336, -10.327], [-3.075, 10.707, -10.339], [-1.48, 2.707, -10.294], [1.544, 8.076, -10.253], [1.552, 2.792, -10.24], [4.619, 2.69, -10.251], [-1.57, 8.057, -10.23], [1.562, 6.263, -9.724], [1.563, 0.919, -9.753], [-1.552, 11.649, -9.688], [-0.007, 8.97, -9.678], [-3.126, 8.949, -9.661], [-1.543, 6.251, -9.626], [3.115, 3.624, -9.603], [0.005, 3.606, -9.58], [1.554, 6.268, -7.784], [1.56, 0.902, -7.808], [-1.552, 11.65, -7.783], [-0.006, 8.969, -7.766], [-3.12, 8.961, -7.774], [-1.547, 6.267, -7.746], [3.109, 3.599, -7.731], [-0.001, 3.594, -7.715], [-6.196, 10.758, -7.188], [-3.11, 10.762, -7.193], [1.545, 8.062, -7.18], [-1.559, 8.071, -7.176], [-0.008, 10.755, -7.171], [1.558, 2.678, -7.164], [0.012, 5.389, -7.149], [3.098, 5.391, -7.147], [-4.662, 8.069, -5.274], [-3.108, 10.76, -5.285], [1.549, 8.066, -5.275], [-1.557, 8.071, -5.275], [3.101, 5.383, -5.258], [0.004, 5.385, -5.26], [0.008, -0.002, -5.28], [1.556, 2.682, -5.267], [-1.556, 11.655, -4.684], [1.554, 0.892, -4.678], [-0.002, 8.965, -4.681], [-3.109, 8.968, -4.684], [1.553, 6.28, -4.668], [-1.557, 6.277, -4.681], [3.11, 3.584, -4.683], [0.004, 3.586, -4.678], [-1.553, 11.656, -2.781], [1.553, 0.897, -2.781], [0.0, 8.966, -2.781], [-3.106, 8.966, -2.781], [1.553, 6.276, -2.781], [-1.553, 6.276, -2.781], [3.106, 3.586, -2.781], [0.0, 3.586, -2.781], [-4.659, 8.069, -2.193], [-3.106, 10.759, -2.193], [1.553, 8.069, -2.193], [-1.553, 8.069, -2.193], [3.106, 5.38, -2.193], [0.0, 5.38, -2.193], [0.0, 0.0, -2.193], [1.553, 2.69, -2.193], [-4.659, 8.069, -0.294], [-3.106, 10.759, -0.294], [1.553, 8.069, -0.294], [-1.553, 8.069, -0.294], [3.106, 5.38, -0.294], [0.0, 5.38, -0.294], [0.0, 0.0, -0.294], [1.553, 2.69, -0.294], [-1.553, 11.656, 0.294], [1.553, 0.897, 0.294], [0.0, 8.966, 0.294], [-3.106, 8.966, 0.294], [1.553, 6.276, 0.294], [-1.553, 6.276, 0.294], [3.106, 3.586, 0.294], [0.0, 3.586, 0.294], [-1.553, 11.656, 2.193], [1.553, 0.897, 2.193], [0.0, 8.966, 2.193], [-3.106, 8.966, 2.193], [1.553, 6.276, 2.193], [-1.553, 6.276, 2.193], [3.106, 3.586, 2.193], [0.0, 3.586, 2.193], [-4.659, 8.069, 2.781], [-3.106, 10.759, 2.781], [1.553, 8.069, 2.781], [-1.553, 8.069, 2.781], [3.106, 5.38, 2.781], [0.0, 5.38, 2.781], [0.0, 0.0, 2.781], [1.553, 2.69, 2.781], [-4.656, 8.069, 4.674], [-3.107, 10.758, 4.674], [1.558, 8.067, 4.682], [-1.547, 8.068, 4.682], [3.11, 5.382, 4.678], [0.005, 5.379, 4.682], [-0.001, 0.0, 4.678], [1.552, 2.692, 4.682], [-1.553, 11.652, 5.261], [1.553, 0.896, 5.267], [0.008, 8.97, 5.273], [-3.103, 8.964, 5.266], [1.56, 6.273, 5.28], [-1.548, 6.272, 5.274], [3.106, 3.591, 5.27], [-0.0, 3.59, 5.283], [-1.561, 11.648, 7.152], [-4.66, 11.653, 7.164], [3.102, 3.595, 7.167], [-1.541, 6.27, 7.174], [-3.101, 8.967, 7.162], [0.011, 8.977, 7.172], [0.002, 3.594, 7.19], [1.572, 6.264, 7.183], [4.648, 2.678, 7.731], [-1.538, 8.068, 7.733], [1.555, 2.689, 7.747], [1.555, 8.06, 7.765], [-3.108, 10.752, 7.755], [0.014, 5.394, 7.782], [-4.66, 8.091, 7.765], [-1.534, 2.683, 7.805], [4.64, 2.676, 9.606], [-1.518, 8.064, 9.61], [1.544, 2.671, 9.64], [1.544, 8.02, 9.653], [-3.145, 10.746, 9.661], [0.011, 5.403, 9.692], [-4.669, 8.166, 9.665], [-1.459, 2.667, 9.739], [1.508, 0.874, 10.18], [-1.583, 6.273, 10.239], [-0.007, 9.036, 10.229], [-3.035, 8.933, 10.259], [3.095, 3.537, 10.302], [-1.622, 11.656, 10.308], [0.051, 3.647, 10.284], [1.629, 6.237, 10.336], [-3.211, 7.071, 11.86], [-1.582, 9.872, 11.967], [1.534, 4.273, 12.042], [3.805, 2.277, 12.191], [-1.93, 4.482, 12.275], [1.546, 1.117, 12.319], [-0.218, 7.126, 12.451], [-4.502, 9.142, 13.368], [-0.763, 2.591, 13.86], [-2.481, 10.974, 14.392], [-2.161, 7.661, 14.49], [2.166, 2.849, 14.539], [0.23, 9.096, 14.49], [0.749, 5.409, 14.426], [0.389, 0.448, 15.005], [-2.018, 4.809, 15.43], [-4.55, 9.15, 16.315], [-0.008, 6.736, 16.684], [-1.598, 9.406, 16.771], [2.641, 4.759, 16.716], [0.326, 3.401, 16.756], [-3.12, 12.026, 16.821], [-3.271, 6.928, 17.198], [0.36, 0.599, 17.929], [-2.078, 4.893, 18.484], [2.324, 2.566, 19.006], [0.849, 5.181, 19.037], [-1.016, 11.194, 19.021], [-3.44, 9.941, 19.042], [-0.678, 7.816, 19.072], [-0.852, 2.735, 19.638], [-3.278, 7.008, 20.197], [0.518, 0.783, 20.846], [-1.354, 9.182, 21.286], [-2.766, 11.832, 21.276], [1.31, 6.905, 21.392], [-0.947, 5.42, 21.372], [1.578, 3.567, 21.412]]}}], "run_times": ["structure search with the learned potential PET-MAD (191 atoms): 877 s on 16 vCPUs (AMD EPYC).", "r²SCAN relaxation in our DFT code (191 atoms): 479 s on 16 vCPUs (AMD EPYC).", "r²SCAN single point in our DFT code (191 atoms): 503 s on 16 vCPUs (AMD EPYC)."]}